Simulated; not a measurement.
{"material": "AlN with In on 8.33% of the cation sites, with the dopants filling adjacent basal planes in turn, stress-free", "wanted": "its permittivity, stiffness and piezoelectric constants", "series": ["AlN with 4 In on cation sites, in a cell of 48 formula units, stress-free: the dopants' arrangement changes", "AlN with 4 X on cation sites, in a cell of 48 formula units, with the dopants filling adjacent basal planes in turn, stress-free: the element X changes", "AlN with n In on cation sites, in a cell of 48 formula units, with the dopants filling adjacent basal planes in turn, stress-free: the number n changes"], "method": "Plane-wave PAW DFT in our DFT code, at 0 K, in a neutral periodic cell of 48 formula units, Al44In4N48, with a smooth cutoff centred at 570 eV (510 in HSE06). Structures were searched with the learned potential PET-MAD, and relaxed on the forces of r²SCAN+rVV10. The cell's a and c are relaxed, and it keeps its hexagonal shape. Values in r²SCAN, PBEsol, LDA and HSE06 are each relaxed again in that functional, on its own lattice. Gaps are between the last filled and the first empty level on four k-points that include Γ, after a search for lower electronic states. Optical permittivities and Born charges are by perturbation theory, on k-points that our DFT code refines. The ions' harmonic response, the stiffness and the Berry phases are by finite differences on the k-point (¼, ¼, ¼), and in HSE06 on those four points.", "definitions": "Permittivities are relative and at fixed strain, stiffnesses are at fixed field, and piezoelectric constants are the proper ones. All are those of one domain, with no part from moving walls, hopping defects or a change of phase. Axis 3 is c, from a cation to the anion that it bonds along c, and the tensors are averaged about it. d33f = e33/C33 and e31f = e31 − e33·C13/C33 are a clamped film's, kt² = e33²/(e33² + ε₀·ε33·C33), and the sound speed is the longitudinal one at open circuit. The effective polar frequency is that at which one vibration with all the Born charges' strength would give the ions' part of the permittivity. The shifts are means along axis 3, for a field or a strain along it, and linearity is tested only there. Coordinations are Hoppe's effective ones.", "known_errors": ["Mean errors of r²SCAN+rVV10 against measurements at room temperature, with marks that were set beforehand: undoped wurtzites' stiffness, 5% on 15 values (mark 10%); undoped wurtzites' piezoelectric constants, 17% on 6 values (mark 20%); undoped wurtzites' static permittivity, 8% on 5 values (mark 15%); AlScN's stiffness, 5% on 14 values (mark 10%) and 8% on 6 changes with doping (mark 50%); AlScN's piezoelectric constants e, 10% on 11 values (mark 20%) and 22% on 2 changes with doping (mark 50%); AlScN's piezoelectric constants d, 13% on 7 values (mark 30%); d33 in wurtzite alloys other than AlScN, 57% on 4 values (mark 30%), which misses; their gain in d33, 37% on 6 changes with doping (mark 50%); AlN alloys' coupling, 36% on 7 values (mark 30%) and 65% on 2 changes with doping (mark 50%), which misses; AlN alloys' sound speed, 6% on 5 values (mark 7%) and 20% on 3 changes with doping (mark 50%); AlN alloys' static permittivity, 19% on 8 values (mark 20%); wurtzites' optical permittivity, 12% on 11 values (mark 10%) and 37% on 5 changes with doping (mark 50%), which misses.", "For AlN and its alloys alone, the sizes were off by these amounts: static permittivity −35 to +15% (9 values); constants e −13 to +24% (14 values); constants d −22 to +28% (9 values); coupling −4 to +94% (7 values); stiffness −16 to +14% (19 values); optical permittivity −6 to −3% (3 values).", "Most alloys' measured values are films' or resonators', and laboratories differ by up to about half, so that error may not all be the method's. Strained films, GaN's piezoelectric constants and hosts other than AlN, GaN and ZnO weren't checked against measurements.", "Against denser k-meshes, in three alloys, the semilocal permittivities, stiffnesses and e33 moved by 0.2% at most, and the shears' e by under 2%.", "In 8 polar cells VASP, along our DFT code's patterns of shifts, differed on average by 12.6% in the ions' part of ε33, 1.2% in e33 and 0.3% in C33.", "In 12 nitride alloys, the standard deviation between two or three quasi-random arrangements was 0 to 8% in e33, 1 to 12% in d33f and 0 to 5% in ε33."], "phases": {"wurtzite": {"static_permittivity_33": {"r²SCAN+rVV10": 9.4, "r²SCAN": 9.43, "PBEsol": 10.06, "LDA": 9.77, "HSE06": 9.35}, "static_permittivity_11": {"r²SCAN+rVV10": 8.1, "r²SCAN": 8.12, "PBEsol": 8.62, "LDA": 8.4, "HSE06": 8.04}, "optical_permittivity_33": {"r²SCAN+rVV10": 4.59, "r²SCAN": 4.57, "PBEsol": 5.01, "LDA": 4.89, "HSE06": 4.48}, "optical_permittivity_11": {"r²SCAN+rVV10": 4.38, "r²SCAN": 4.37, "PBEsol": 4.76, "LDA": 4.65, "HSE06": 4.29}, "e33_C_per_m2": {"r²SCAN+rVV10": 1.42, "r²SCAN": 1.37, "PBEsol": 1.48, "LDA": 1.54, "HSE06": 1.43}, "e31_C_per_m2": {"r²SCAN+rVV10": -0.59, "r²SCAN": -0.57, "PBEsol": -0.62, "LDA": -0.64, "HSE06": -0.59}, "e15_C_per_m2": {"r²SCAN+rVV10": -0.35, "r²SCAN": -0.33, "PBEsol": -0.37, "LDA": -0.39, "HSE06": -0.35}, "d33_pm_per_V": {"r²SCAN+rVV10": 5.0, "r²SCAN": 4.8, "PBEsol": 5.8, "LDA": 5.7, "HSE06": 5.1}, "d31_pm_per_V": {"r²SCAN+rVV10": -2.2, "r²SCAN": -2.1, "PBEsol": -2.5, "LDA": -2.5, "HSE06": -2.2}, "d15_pm_per_V": {"r²SCAN+rVV10": -3.1, "r²SCAN": -2.9, "PBEsol": -3.6, "LDA": -3.7, "HSE06": -3.1}, "d33f_pm_per_V": {"r²SCAN+rVV10": 3.78, "r²SCAN": 3.67, "PBEsol": 4.25, "LDA": 4.21, "HSE06": 3.85}, "e31f_C_per_m2": {"r²SCAN+rVV10": -0.99, "r²SCAN": -0.95, "PBEsol": -1.07, "LDA": -1.11, "HSE06": -1.0}, "thickness_coupling_kt2_percent": {"r²SCAN+rVV10": 6.1, "r²SCAN": 5.7, "PBEsol": 6.6, "LDA": 7.0, "HSE06": 6.2}, "C33_GPa": {"r²SCAN+rVV10": 375, "r²SCAN": 374, "PBEsol": 347, "LDA": 364, "HSE06": 372}, "C11_GPa": {"r²SCAN+rVV10": 383, "r²SCAN": 381, "PBEsol": 356, "LDA": 373, "HSE06": 383}, "C12_GPa": {"r²SCAN+rVV10": 136, "r²SCAN": 133, "PBEsol": 131, "LDA": 139, "HSE06": 136}, "C13_GPa": {"r²SCAN+rVV10": 107, "r²SCAN": 105, "PBEsol": 105, "LDA": 111, "HSE06": 109}, "C44_GPa": {"r²SCAN+rVV10": 111, "r²SCAN": 112, "PBEsol": 101, "LDA": 105, "HSE06": 112}, "sound_speed_along_c_km_per_s": {"r²SCAN+rVV10": 10.34, "r²SCAN": 10.33, "PBEsol": 10.02, "LDA": 10.16, "HSE06": 10.32}, "gap_eV": {"r²SCAN+rVV10": 3.72, "r²SCAN": 3.73, "PBEsol": 3.13, "LDA": 3.34, "HSE06": 4.55}, "lattice_constants_A": {"r²SCAN+rVV10": [3.137, 5.045], "r²SCAN": [3.141, 5.052], "PBEsol": [3.145, 5.055], "LDA": [3.12, 5.016], "HSE06": [3.138, 5.04]}, "what_explains_them_in_r²SCAN+rVV10": {"c_over_a": 1.608, "mean_u": 0.3803, "least_and_most_buckling_of_a_column_A": [0.5, 0.65], "volume_per_cation_site_A3": 21.5, "density_g_per_cm3": 3.731, "by_element": {"Al": {"coordination": 4.0, "bond_A": 1.897, "bader_charge_e": 2.5, "born_charge_11_33_e": [2.54, 2.71], "shift_against_N_pm_per_MV_per_cm": 0.21, "shift_against_N_pm_per_percent_of_strain": 0.89}, "In": {"coordination": 4.0, "bond_A": 2.09, "bader_charge_e": 1.55, "born_charge_11_33_e": [2.62, 2.66], "shift_against_N_pm_per_MV_per_cm": 0.24, "shift_against_N_pm_per_percent_of_strain": 1.46}, "N": {"coordination": 3.9, "bond_A": 1.905, "bader_charge_e": -2.42, "born_charge_11_33_e": [-2.55, -2.7]}}, "effective_polar_frequency_11_33_per_cm": [651, 609], "ions'_part_of_the_permittivity_33": {"linear": 4.81, "between fields of ±1 MV/cm": 4.8}, "with_the_ions_clamped": {"e33_C_per_m2": -0.48, "C33_GPa": 464}, "ions'_part_of_e33_C_per_m2": {"linear": 1.89, "between strains of ±0.5%": 1.9}}}}, "changes": {"from": "AlN with In on 8.33% of the cation sites, stress-free", "the wurtzite phase's static permittivity along c": {"r²SCAN+rVV10": -0.06, "r²SCAN": -0.07, "PBEsol": -0.06, "LDA": -0.06, "HSE06": -0.07, "methods_agree_on_the_sign": "yes"}, "the wurtzite phase's e33, in C/m²": {"r²SCAN+rVV10": -0.02, "r²SCAN": -0.02, "PBEsol": -0.01, "LDA": -0.01, "HSE06": -0.02, "methods_agree_on_the_sign": "too close to tell"}, "the wurtzite phase's d33 with its plane clamped, in pm/V": {"r²SCAN+rVV10": -0.09, "r²SCAN": -0.08, "PBEsol": -0.07, "LDA": -0.06, "HSE06": -0.07, "methods_agree_on_the_sign": "yes"}, "the wurtzite phase's thickness coupling kt², in %": {"r²SCAN+rVV10": -0.1, "r²SCAN": -0.2, "PBEsol": -0.1, "LDA": -0.1, "HSE06": -0.2, "methods_agree_on_the_sign": "too close to tell"}, "the wurtzite phase's C33, in GPa": {"r²SCAN+rVV10": 3, "r²SCAN": 3, "PBEsol": 2, "LDA": 2, "HSE06": 2, "methods_agree_on_the_sign": "yes"}}, "r²SCAN+rVV10_structure_of_the_wurtzite_phase": {"cell_A": [[9.412, 0.0, 0.0], [0.0, 10.868, 0.0], [0.0, 0.0, 10.091]], "fractional_positions": {"Al": "0.9982 0.0028 0.9983; 0.1618 0.2541 0.9990; 0.9999 0.1669 0.2487; 0.1668 0.4171 0.2489; 0.9987 0.0021 0.5004; 0.1640 0.2516 0.5000; 0.9994 0.1679 0.7495; 0.1658 0.4169 0.7491; 0.9968 0.4964 0.9992; 0.9979 0.6646 0.2550; 0.1639 0.9173 0.2605; 0.9996 0.4984 0.4992; 0.1659 0.7485 0.5000; 0.9970 0.6638 0.7450; 0.1639 0.9182 0.7412; 0.3313 0.1686 0.2610; 0.5004 0.4199 0.2552; 0.3331 0.0002 0.5010; 0.5005 0.2522 0.5007; 0.3311 0.1693 0.7412; 0.5007 0.4204 0.7454; 0.3335 0.5008 0.9984; 0.5025 0.7428 0.9986; 0.3347 0.6659 0.2545; 0.4999 0.9142 0.2609; 0.3321 0.4995 0.5001; 0.5012 0.7470 0.5004; 0.3349 0.6649 0.7458; 0.5000 0.9132 0.7413; 0.8366 0.2526 0.9994; 0.6687 0.1673 0.2609; 0.8327 0.4165 0.2491; 0.6684 0.9987 0.5008; 0.8356 0.2514 0.4998; 0.6696 0.1678 0.7409; 0.8336 0.4165 0.7490; 0.6696 0.5037 0.9983; 0.8342 0.7459 0.9985; 0.6672 0.6667 0.2488; 0.8361 0.9148 0.2548; 0.6684 0.5010 0.4996; 0.8328 0.7489 0.4998; 0.6676 0.6665 0.7495; 0.8365 0.9147 0.7459", "In": "0.1620 0.7476 0.9999; 0.3315 0.0018 0.0026; 0.5023 0.2569 0.0021; 0.6712 0.9955 0.0015", "N": "0.0004 0.9996 0.1902; 0.1677 0.2499 0.1899; 0.9999 0.1672 0.4374; 0.1664 0.4169 0.4380; 0.9980 0.0033 0.6864; 0.1632 0.2519 0.6873; 0.9988 0.1691 0.9406; 0.1653 0.4192 0.9402; 0.9996 0.4997 0.1897; 0.1659 0.7502 0.2112; 0.9984 0.6648 0.4429; 0.1647 0.9170 0.4474; 0.9997 0.4979 0.6875; 0.1658 0.7484 0.6901; 0.9832 0.6535 0.9314; 0.1501 0.9246 0.9246; 0.3331 0.0004 0.2138; 0.5003 0.2503 0.2130; 0.3319 0.1684 0.4478; 0.5005 0.4194 0.4431; 0.3337 0.0005 0.6885; 0.5008 0.2524 0.6892; 0.3182 0.1791 0.9255; 0.5023 0.4364 0.9318; 0.3339 0.5004 0.1898; 0.4994 0.7504 0.1904; 0.3340 0.6656 0.4424; 0.5002 0.9145 0.4476; 0.3313 0.4988 0.6875; 0.5013 0.7462 0.6865; 0.3452 0.6594 0.9328; 0.4987 0.8985 0.9259; 0.6665 0.9996 0.2125; 0.8318 0.2493 0.1902; 0.6684 0.1671 0.4478; 0.8331 0.4166 0.4381; 0.6683 0.9986 0.6897; 0.8361 0.2519 0.6869; 0.6831 0.1732 0.9256; 0.8321 0.4158 0.9397; 0.6664 0.5000 0.1893; 0.8345 0.7497 0.1899; 0.6674 0.6664 0.4376; 0.8354 0.9152 0.4424; 0.6692 0.5010 0.6881; 0.8325 0.7490 0.6869; 0.6696 0.6672 0.9396; 0.8515 0.9054 0.9328"}}, "run_times": ["one phase's search with PET-MAD, and its r²SCAN+rVV10 relaxations in our DFT code, 2 runs (96 atoms): 161 to 166 s each on 8 vCPUs (AMD EPYC).", "r²SCAN+rVV10 relaxations and responses to fields and strains, for 1 phase, in our DFT code (96 atoms): 47 s on one H200.", "the phases relaxed again in r²SCAN, in our DFT code, with steps from PET-MAD (96 atoms): 43 s on 8 vCPUs (AMD EPYC).", "r²SCAN relaxations and responses to fields and strains, for 1 phase, in our DFT code (96 atoms): 29 s on one H200.", "the phases relaxed again in PBEsol, in our DFT code, with steps from PET-MAD (96 atoms): 42 s on 8 vCPUs (AMD EPYC).", "PBEsol relaxations and responses to fields and strains, for 1 phase, in our DFT code (96 atoms): 28 s on one H200.", "the phases relaxed again in LDA, in our DFT code, with steps from PET-MAD (96 atoms): 54 s on 8 vCPUs (AMD EPYC).", "LDA relaxations and responses to fields and strains, for 1 phase, in our DFT code (96 atoms): 23 s on one H200.", "HSE06 relaxations and responses to fields and strains, for 1 phase, in our DFT code (96 atoms): 105 s on one H200."]}